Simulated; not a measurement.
{"material": "Cu₃Au(111) on Sr-ended SrHfO₃(010) (orthorhombic perovskite structure)", "family": "metal films on oxides and halides", "design": {"metal": "Cu3Au(111)", "substrate": "SrHfO3(010):Sr"}, "interface": "Cu₃Au(111) on Sr-ended SrHfO₃(010) (orthorhombic perovskite structure)", "metal_structure": "L1₂", "model": "A clean film on a clean face, at 0 K. It is strained to a common cell with at least six of its atoms to a layer, and never to a smaller one or a multiple of that, even where the two lattices match, so it usually meets the face at many different sites. The work of adhesion is the work to part them, or twice the metal's surface energy if that is less. The contact angle follows from it by the Young–Dupré equation.", "method": "r²SCAN+rVV10 with PAW at 450 eV, in the DFT code. The learned potential PET-MAD searched for the face's reconstruction and the film's placing, and DFT relaxed the lowest that it found, with the ceramic's lower half held and the film's outer layers rigid. There is no dipole correction. Each material's crystal and surface energy, and an insulator's band edges, were calculated once beforehand, and aren't among this design's timed runs.", "check_against_measurements": {"summary": "The work of adhesion was compared with published wetting, mostly read at second hand (Harding 1970, Ogino 1973, Li 1992, Gladkikh 2015, and others). Nearly all is of liquid drops, whose works were divided by 0.78, the median ratio of the liquids' measured tensions to the calculated surface energies. On 46 pairs, changes were 0.73 J/m² off, against 0.84 for predicting none, but changes of substrate alone were no better than predicting none, and Fe, Co and Ni on silica came out about 1 J/m² too low. So the least change is supported only for a change of metal. A single contact angle, fitted to all pairs, does better, at 0.60. Pairs that reacted in the laboratory were left out, though some are allowed here, such as Ti on MgO. The angle was not scored, and the height and the barrier are unchecked. Three pairs that were found later, on Y₂O₃ and BaTiO₃, were missed by 0.4 to 0.6 J/m², and leave those figures nearly as they are. Only 16 of the listed crystals were compared, so the rest are unchecked, as are films of Sb, Bi and compounds.", "properties": {"work of adhesion": {"bar": "missed, with an error in a change of 0.73 J/m² where at most 0.45 was allowed, and 73% of signs right where 80% were needed", "least_change_taken_as_resolved": "0.8 J/m²"}}, "failed": {"a work of adhesion's change between two substrates": "an error in a change of 0.68 J/m², against a bar of 0.45 and 0.60 for predicting no change"}}, "warnings": ["This face's ending names its highest atoms, or an ionic crystal's highest cation, which needn't make up its whole outer plane.", "To fit the cell, the film is strained by over 7% in one direction, far more than a thick film would hold. The work to part is that strained film's, while the metal's surface energy, which sets the contact angle and caps the work of adhesion, is the unstrained one.", "The film is perfectly ordered, and none of its elements is let gather at a face. Its contact angle is only formal."], "work_of_adhesion_J_per_m2": 0.9, "work_to_part_J_per_m2": 0.9, "work_to_part_before_sides_relax_J_per_m2": 1.45, "work_to_part_by_PET_MAD_J_per_m2": 0.63, "given_back_as_sides_relax_J_per_m2": {"film": 0.44, "ceramic": 0.11}, "contact_angle_degrees": 116, "metal_surface_energy_J_per_m2": 1.63, "ceramic_surface_energy_mean_of_both_faces_J_per_m2": 1.52, "first_layer_above_highest_ceramic_atom_angstrom": 2.43, "first_layer_to_nearest_ceramic_atom": {"Au–Sr": {"least_angstrom": 3.1, "mean_angstrom": 3.24, "film_atoms": 4, "film_atoms_near_the_least": 4, "near_means_within_angstrom": 0.35}, "Au–O": {"least_angstrom": 3.14, "mean_angstrom": 3.27, "film_atoms": 4, "film_atoms_near_the_least": 4, "near_means_within_angstrom": 0.35}, "Au–Hf": {"least_angstrom": 4.8, "mean_angstrom": 4.96, "film_atoms": 4, "film_atoms_near_the_least": 4, "near_means_within_angstrom": 0.35}, "Cu–Sr": {"least_angstrom": 2.95, "mean_angstrom": 3.18, "film_atoms": 12, "film_atoms_near_the_least": 10, "near_means_within_angstrom": 0.35}, "Cu–O": {"least_angstrom": 1.97, "mean_angstrom": 2.87, "film_atoms": 12, "film_atoms_near_the_least": 5, "near_means_within_angstrom": 0.35}, "Cu–Hf": {"least_angstrom": 4.01, "mean_angstrom": 4.71, "film_atoms": 12, "film_atoms_near_the_least": 5, "near_means_within_angstrom": 0.35}}, "in_the_top_angstrom_of_a_cell_of_the_bare_face": "2 O and 2 Sr", "area_angstrom2": 99.8, "film_principal_strains": [0.0949, -0.0473], "angle_as_laid_between_film_shortest_in_plane_bond_and_face_shortest_repeat_degrees": 0.0, "k_mesh": [5, 2, 1], "electron_barrier_with_HSE06_edges_eV": 2.65, "ceramic_HSE06_gap_on_its_mesh_eV": 5.88, "barrier_range_over_the_middle_atoms_eV": 0.72, "barrier_definition": "The bulk's HSE06 conduction edge, lined up on the electrostatic potential at the slab's middle atoms, less the slab's r²SCAN+rVV10 Fermi level. The range is the span of those atoms' line-ups. That span is between single sites of a thin, relaxed slab, and isn't the mean's error. In 173 test designs the innermost atoms alone moved the mean by at most about 0.25 eV.", "bulk_HSE06_and_r2SCAN_edges_seconds_on_16_CPUs": 79, "crystals": ["SrHfO₃ is indexed in Pnma, with a = 5.781 Å, b = 8.139 Å, c = 5.754 Å, as DFT relaxed it. It started from the Materials Project's entry mp-3378, which PET-MAD relaxed first.", "Cu₃Au is indexed in Pm-3m, with a = 3.716 Å, as DFT relaxed it. It started from the Crystallography Open Database's entry 9013496, which PET-MAD relaxed first."], "structure_relaxed_by_PET_MAD": {"cell_angstrom": [[5.754, 0.0, 0.0], [0.0, 17.343, 0.0], [0.0, 0.0, 26.269]], "elements": ["Sr", "Sr", "Sr", "Sr", "Sr", "Sr", "O", "O", "O", "O", "O", "O", "O", "O", "O", "O", "O", "O", "Hf", "Hf", "Hf", "Hf", "Hf", "Hf", "O", "O", "O", "O", "O", "O", "Sr", "Sr", "Sr", "Sr", "Sr", "Sr", "O", "O", "O", "O", "O", "O", "O", "O", "O", "O", "O", "O", "Hf", "Hf", "Hf", "Hf", "Hf", "Hf", "O", "O", "O", "O", "O", "O", "Cu", "Cu", "Cu", "Cu", "Cu", "Cu", "Cu", "Cu", "Cu", "Cu", "Cu", "Cu", "Au", "Au", "Au", "Au", "Cu", "Cu", "Cu", "Cu", "Cu", "Cu", "Cu", "Cu", "Cu", "Cu", "Cu", "Cu", "Au", "Au", "Au", "Au", "Cu", "Cu", "Cu", "Cu", "Cu", "Cu", "Cu", "Cu", "Cu", "Cu", "Cu", "Cu", "Au", "Au", "Au", "Au", "Cu", "Cu", "Cu", "Cu", "Cu", "Cu", "Cu", "Cu", "Cu", "Cu", "Cu", "Cu", "Au", "Au", "Au", "Au"], "positions_angstrom": [[5.762, 11.618, 11.556], [5.688, 0.282, 11.739], [5.64, 5.699, 11.727], [2.934, 14.479, 11.721], [2.912, 2.921, 11.59], [2.927, 8.863, 11.716], [5.451, 14.154, 11.851], [5.381, 2.86, 11.75], [5.488, 8.845, 11.85], [3.116, 17.535, 11.863], [3.101, 5.462, 11.863], [3.28, 11.542, 11.83], [1.658, 13.191, 10.006], [1.57, 1.612, 9.958], [1.651, 7.416, 10.101], [1.216, 16.087, 10.121], [1.187, 4.545, 9.958], [1.339, 10.261, 9.985], [2.838, -0.006, 9.834], [2.837, 5.754, 9.839], [2.908, 11.565, 9.78], [0.012, 14.446, 9.843], [-0.029, 2.888, 9.766], [0.03, 8.646, 9.834], [4.53, 12.81, 9.465], [4.466, 1.24, 9.503], [4.516, 7.012, 9.671], [4.09, 15.675, 9.655], [4.091, 4.145, 9.466], [4.175, 9.936, 9.516], [2.909, 14.3, 7.725], [2.909, 2.738, 7.725], [2.909, 8.519, 7.725], [5.721, 17.191, 7.725], [5.721, 5.629, 7.725], [5.721, 11.41, 7.725], [2.471, 11.649, 7.725], [2.471, 0.087, 7.725], [2.471, 5.868, 7.725], [0.405, 14.539, 7.725], [0.405, 2.977, 7.725], [0.405, 8.758, 7.725], [4.238, 15.82, 6.043], [4.238, 4.258, 6.043], [4.238, 10.039, 6.043], [4.392, 12.93, 6.042], [4.392, 1.368, 6.042], [4.392, 7.149, 6.042], [0.056, 14.429, 5.801], [0.056, 2.867, 5.801], [0.056, 8.648, 5.801], [2.821, 17.32, 5.801], [2.821, 5.758, 5.801], [2.821, 11.539, 5.801], [1.328, 16.001, 5.5], [1.328, 4.439, 5.5], [1.328, 10.22, 5.5], [1.549, 13.111, 5.503], [1.549, 1.549, 5.503], [1.549, 7.33, 5.503], [8.423, 5.109, 13.911], [5.457, 18.027, 14.674], [8.172, 13.726, 14.63], [5.587, 9.226, 13.812], [7.078, 7.208, 14.506], [4.29, 20.188, 14.421], [7.006, 15.885, 14.519], [3.694, 11.627, 13.834], [5.87, 5.044, 14.649], [8.617, 17.976, 13.909], [5.685, 13.805, 13.893], [8.662, 9.402, 14.72], [4.184, 7.131, 14.475], [7.102, 20.122, 14.368], [4.11, 15.788, 14.478], [6.904, 11.471, 14.444], [5.629, 6.605, 16.57], [8.587, 19.581, 16.405], [5.603, 15.287, 16.532], [8.38, 11.031, 16.591], [4.104, 8.594, 16.688], [7.13, 4.358, 16.585], [4.109, 17.391, 16.599], [6.875, 13.048, 16.576], [8.359, 6.631, 16.519], [5.601, 19.675, 16.555], [8.463, 15.242, 16.59], [4.936, 10.671, 15.788], [6.826, 8.937, 16.455], [4.084, 4.505, 16.442], [7.112, 17.5, 16.513], [4.225, 13.083, 16.366], [8.453, 8.223, 18.624], [5.576, 21.23, 18.624], [8.453, 16.895, 18.624], [5.576, 12.559, 18.624], [4.138, 6.055, 18.624], [7.015, 19.063, 18.624], [4.138, 14.727, 18.624], [7.015, 10.391, 18.624], [5.576, 8.223, 18.624], [8.453, 21.23, 18.624], [5.576, 16.895, 18.624], [8.453, 12.559, 18.624], [7.015, 6.055, 18.624], [4.138, 19.063, 18.624], [7.015, 14.727, 18.624], [4.138, 10.391, 18.624], [8.453, 5.333, 20.769], [5.576, 18.34, 20.769], [8.453, 14.004, 20.769], [5.576, 9.668, 20.769], [7.015, 7.5, 20.769], [4.138, 20.508, 20.769], [7.015, 16.172, 20.769], [4.138, 11.836, 20.769], [5.576, 5.333, 20.769], [8.453, 18.34, 20.769], [5.576, 14.004, 20.769], [8.453, 9.668, 20.769], [4.138, 7.5, 20.769], [7.015, 20.508, 20.769], [4.138, 16.172, 20.769], [7.015, 11.836, 20.769]]}, "structure_relaxed_by_DFT": {"cell_angstrom": [[5.754, 0.0, 0.0], [0.0, 17.343, 0.0], [0.0, 0.0, 26.269]], "elements": ["Sr", "Sr", "Sr", "Sr", "Sr", "Sr", "O", "O", "O", "O", "O", "O", "O", "O", "O", "O", "O", "O", "Hf", "Hf", "Hf", "Hf", "Hf", "Hf", "O", "O", "O", "O", "O", "O", "Sr", "Sr", "Sr", "Sr", "Sr", "Sr", "O", "O", "O", "O", "O", "O", "O", "O", "O", "O", "O", "O", "Hf", "Hf", "Hf", "Hf", "Hf", "Hf", "O", "O", "O", "O", "O", "O", "Cu", "Cu", "Cu", "Cu", "Cu", "Cu", "Cu", "Cu", "Cu", "Cu", "Cu", "Cu", "Au", "Au", "Au", "Au", "Cu", "Cu", "Cu", "Cu", "Cu", "Cu", "Cu", "Cu", "Cu", "Cu", "Cu", "Cu", "Au", "Au", "Au", "Au", "Cu", "Cu", "Cu", "Cu", "Cu", "Cu", "Cu", "Cu", "Cu", "Cu", "Cu", "Cu", "Au", "Au", "Au", "Au", "Cu", "Cu", "Cu", "Cu", "Cu", "Cu", "Cu", "Cu", "Cu", "Cu", "Cu", "Cu", "Au", "Au", "Au", "Au"], "positions_angstrom": [[5.77, 11.606, 11.542], [5.68, 0.261, 11.692], [5.635, 5.68, 11.694], [2.938, 14.508, 11.683], [2.916, 2.915, 11.57], [2.948, 8.848, 11.681], [5.445, 14.149, 11.843], [5.378, 2.865, 11.738], [5.492, 8.891, 11.849], [3.116, 17.543, 11.855], [3.101, 5.451, 11.858], [3.294, 11.536, 11.823], [1.653, 13.182, 10.008], [1.562, 1.602, 9.952], [1.631, 7.399, 10.116], [1.24, 16.069, 10.131], [1.199, 4.534, 9.95], [1.357, 10.251, 9.979], [2.839, 0.002, 9.817], [2.834, 5.751, 9.827], [2.914, 11.566, 9.77], [0.019, 14.441, 9.83], [-0.026, 2.89, 9.758], [0.037, 8.654, 9.823], [4.524, 12.822, 9.468], [4.458, 1.251, 9.504], [4.493, 7.037, 9.69], [4.114, 15.695, 9.657], [4.102, 4.158, 9.472], [4.192, 9.951, 9.517], [2.909, 14.3, 7.725], [2.909, 2.738, 7.725], [2.909, 8.519, 7.725], [5.721, 17.191, 7.725], [5.721, 5.629, 7.725], [5.721, 11.41, 7.725], [2.471, 11.649, 7.725], [2.471, 0.087, 7.725], [2.471, 5.868, 7.725], [0.405, 14.539, 7.725], [0.405, 2.977, 7.725], [0.405, 8.758, 7.725], [4.238, 15.82, 6.043], [4.238, 4.258, 6.043], [4.238, 10.039, 6.043], [4.392, 12.93, 6.042], [4.392, 1.368, 6.042], [4.392, 7.149, 6.042], [0.056, 14.429, 5.801], [0.056, 2.867, 5.801], [0.056, 8.648, 5.801], [2.821, 17.32, 5.801], [2.821, 5.758, 5.801], [2.821, 11.539, 5.801], [1.328, 16.001, 5.5], [1.328, 4.439, 5.5], [1.328, 10.22, 5.5], [1.549, 13.111, 5.503], [1.549, 1.549, 5.503], [1.549, 7.33, 5.503], [8.399, 5.124, 13.853], [5.468, 18.032, 14.607], [8.164, 13.749, 14.573], [5.626, 9.206, 13.789], [7.079, 7.212, 14.449], [4.248, 20.165, 14.422], [7.003, 15.902, 14.472], [3.635, 11.634, 13.79], [5.863, 5.048, 14.59], [8.614, 17.96, 13.865], [5.716, 13.832, 13.823], [8.638, 9.393, 14.667], [4.187, 7.128, 14.436], [7.118, 20.129, 14.353], [4.117, 15.786, 14.438], [6.87, 11.488, 14.434], [5.645, 6.616, 16.504], [8.564, 19.624, 16.423], [5.602, 15.325, 16.487], [8.369, 11.055, 16.524], [4.096, 8.598, 16.618], [7.135, 4.392, 16.505], [4.095, 17.435, 16.507], [6.866, 13.1, 16.502], [8.341, 6.658, 16.459], [5.594, 19.694, 16.491], [8.46, 15.269, 16.527], [4.888, 10.681, 15.74], [6.789, 8.971, 16.375], [4.086, 4.535, 16.38], [7.117, 17.522, 16.448], [4.217, 13.11, 16.302], [8.457, 8.216, 18.547], [5.58, 21.223, 18.547], [8.457, 16.887, 18.547], [5.58, 12.551, 18.547], [4.142, 6.048, 18.547], [7.018, 19.055, 18.547], [4.142, 14.719, 18.547], [7.018, 10.384, 18.547], [5.58, 8.216, 18.547], [8.457, 21.223, 18.547], [5.58, 16.887, 18.547], [8.457, 12.551, 18.547], [7.018, 6.048, 18.547], [4.142, 19.055, 18.547], [7.018, 14.719, 18.547], [4.142, 10.384, 18.547], [8.457, 5.325, 20.692], [5.58, 18.332, 20.692], [8.457, 13.997, 20.692], [5.58, 9.661, 20.692], [7.018, 7.493, 20.692], [4.142, 20.5, 20.692], [7.018, 16.164, 20.692], [4.142, 11.829, 20.692], [5.58, 5.325, 20.692], [8.457, 18.332, 20.692], [5.58, 13.997, 20.692], [8.457, 9.661, 20.692], [4.142, 7.493, 20.692], [7.018, 20.5, 20.692], [4.142, 16.164, 20.692], [7.018, 11.829, 20.692]]}, "run_times": ["search of a film's placings with PET-MAD (124 atoms): 140 s on 16 vCPUs (AMD EPYC).", "r²SCAN+rVV10 relaxation of a slab, 5 runs (60 to 124 atoms): 60 to 1,173 s each on 16 vCPUs (AMD EPYC, Intel Xeon).", "r²SCAN+rVV10 levels of a slab (124 atoms): 315 s on 16 vCPUs (Intel Xeon)."]}